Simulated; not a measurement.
{"formula": "Mn3Pt12Al", "space_group": "P4/mmm", "property": "magnetic ground state among collinear orders", "method": {"name": "r²SCAN", "program": "dft", "known_error": "On metals of V to Ni other than oxides and halides in our tests, it told rightly whether a magnet has a net moment or is an antiferromagnet in 82 of 96, made strong magnets' net moments 14% too large on average, and gave moments to 13 of 22 that have no magnetic order. Its competing phases and elements may have used any of our builds. Put on one zero, their energies agreed within 0.13 meV per atom in nine of ten, but about one magnetic run in fifty ended in another state."}, "notes": ["The moments are spins alone, and a site's is that within a sphere whose radius is about 0.4 of its atom's shortest bond.", "A label such as Mn1 counts that element's sites, in the structure's order.", "The values with spin–orbit coupling rest on a further run, with no atom moved and the spins started along c. All the others leave it out.", "The polarisation is averaged over about 0.1 eV.", "Moments that are too large can reverse the polarisation's sign, as they do in iron.", "In our tests r²SCAN made most magnetic metals' net moments too large, a few by over half. A weak moment can be several times too large, and even a large one may not be real."], "caution": "Some of these results are doubtful; see the notes after them.", "structure": {"cell": {"a": 3.906, "c": 15.606}, "sites": [["Mn", "1a", 0, 0, 0], ["Mn", "2g", 0, 0, 0.2506], ["Pt", "1c", 0.5, 0.5, 0], ["Pt", "1d", 0.5, 0.5, 0.5], ["Pt", "2h", 0.5, 0.5, 0.2513], ["Pt", "4i", 0, 0.5, 0.1254], ["Pt", "4i", 0, 0.5, 0.3769], ["Al", "1b", 0, 0, 0.5]], "relaxed_in": "r²SCAN", "starting_structure": "a calculated one from the Alexandria database"}, "values": {"magnetic_order": "ferromagnetic", "kind_of_order_is_decided_in_this_method": true, "net_moment_μB_per_formula_unit": 13.81, "magnetisation_T": 0.68, "site_moments_μB": {"Mn1": 4.05, "Mn2": 4.07, "Pt1": 0.25, "Pt3": 0.17, "Pt4": 0.21, "Pt5": 0.1}, "spin_polarisation_at_fermi_level_percent": 20, "with_spin_orbit": {"sizes_of_spin_moments_μB": {"Mn": 4.05, "Pt": {"from": 0.0, "to": 0.2}}, "net_spin_moment_μB_per_formula_unit": 13.32}, "without_it_on_the_same_k_points": {"sizes_of_spin_moments_μB": {"Mn": 4.07, "Pt": {"from": 0.0, "to": 0.22}}, "net_spin_moment_μB_per_formula_unit": 13.47}, "list_of_orders": [{"order": "parallel spins", "energy_meV_per_magnetic_atom": 0}, {"order": "spins opposed in none of the Mn1–Mn1 pairs at 3.91 Å, none of the Mn1–Mn2 pairs at 3.91 Å and all of the Mn2–Mn2 pairs at 7.78 Å", "energy_meV_per_magnetic_atom": 14.7}, {"order": "spins opposed in none of the Mn1–Mn1 pairs at 3.91 Å, all of the Mn1–Mn2 pairs at 3.91 Å and none of the Mn2–Mn2 pairs at 7.78 Å", "energy_meV_per_magnetic_atom": 40}, {"order": "spins opposed in all of the Mn1–Mn1 pairs at 3.91 Å, none of the Mn1–Mn2 pairs at 3.91 Å and none of the Mn2–Mn2 pairs at 7.78 Å", "energy_meV_per_magnetic_atom": 55}]}, "ground_state": {"method": "r²SCAN", "program": "dft", "energy_above_hull_meV_per_atom": 5}, "notes_on_the_results": {"notes": ["By their coarse meshes of k-points, the list's energies can be several meV off.", "This is the lowest state found from 14 collinear starts. The list's distances and energies, per Mn, are from rougher runs with fewer k-points, on the structure relaxed from parallel spins. With the full k-points, and relaxed only where that promised a gain, the best other state lies 9.1 meV per Mn higher. The list leaves out further states, from +43 up."]}}